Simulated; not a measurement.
{"step": "CH3N(C)CH2CH2N(CH3)CH3* → CH3N(C)CH2CH2N(CH2)CH3* + H*", "face": "NiAl(110)", "about": "Part of a network of reactions for the thermal atomic layer deposition of NiAl on itself. The slab was cut from the crystal at rev-vdW-DF2's lattice (a = 2.881 Å), and is 6.2 Å thick, with its lowest 50% of atoms held and Al and Ni outermost. In rev-vdW-DF2 it had the lowest surface energy of 8 endings of 5 low-index faces that aren't polar, each in its smallest cell, at chemical potentials midway between those of the film's equilibria with its two neighbouring solids. In rev-vdW-DF2's tests of this slab with Cl, CO and an adatom, a finer k-mesh than the energies' moved an energy of adsorption by up to 0.02 eV (1.2%), a wider cell (where the site was the same) by 0.01 eV (1.1%), and more held layers by 0.04 eV (2.9%), where the percentages are of those energies' mean size.", "method": "Plane-wave PAW DFT in our DFT code. rev-vdW-DF2 made the structures and vibrations, from starts that learned potentials proposed, and r²SCAN+rVV10, optB88-vdW and RPBE are single points on those structures. optB88-vdW is close kin to rev-vdW-DF2, so their agreement shows little, and RPBE has no dispersion, so it binds large fragments too weakly. A star marks what is adsorbed. Each fragment is alone in its cell on a clean face, where a film that grows is crowded and rough. Energies are electronic, with no zero-point energy unless they say so. The slab is Al32Ni32, with its lowest 32 atoms held, in a cell of 0.94 nm² by 25 Å, with a dipole correction. Its k-mesh is 2×2 shifted for structures and 3×3 for energies, which are extrapolated from a Gaussian smearing of 0.2 eV. Each energy had a search for lower electronic states. rev-vdW-DF2's also tested for a magnet, and the other methods have spin only where it found one. Wavenumbers are with the slab held still, so by the reduced mass the stretch of a bond to one of its atoms is too low, by up to about half where that atom is much the lighter. Reactants and products are each at their lowest found, and apart, from runs that aren't among those timed here. Atoms count as bonded within 1.22 times the sum of their covalent radii plus 0.1 Å, and hollows of different stacking aren't told apart.", "search": "The learned potential PET-MAD began 18 scans and 40 guesses with the bonds half made, and refined the lowest, which it also tried at 24 other places. Another learned potential climbed from 32 copies of the lowest tops. DFT tried 4 of the lowest paths, and a lower one may exist. Moves between sites and conformers are taken to be faster than the step. One calculator jumped between all these structures, which is the likely cause of any warning on its trajectory's energy.", "known_errors": ["Against 15 barriers of small molecules on Ru, Rh, Ir and NiAl, derived from measurements (three are those of functionals that match molecular beams, one of them RPBE), the mean absolute error was 0.41 eV (46% of the mean size) in rev-vdW-DF2, 0.50 (55%) in r²SCAN+rVV10, 0.35 (39%) in optB88-vdW and 0.16 (18%) in RPBE. On average rev-vdW-DF2 put the 7 from the gas 0.56 eV (77%) too low, the 5 splittings on the surface 0.29 eV (31%) too low and the 3 recombinations 0.28 eV (22%) too high. In rev-vdW-DF2, 29 differences between them of over 0.2 eV (0.87 on average) were 58% off, and 86% had the right sign. So rev-vdW-DF2 missed our pass mark (0.2 eV and 25%, with differences under 50% off and 85% right in sign). RPBE met it. Trends between faces are barely tested. No measured case had a halogen, a precursor or a large ligand, or was on Mo or a silicide.", "A random 162 steps were searched again on PET-MAD alone, about three times as hard and from another seed. In rev-vdW-DF2 its top was over 0.1 eV lower (about 14% of a typical barrier) in 24, and that much higher in 11. Only 10 of the lower ones were converged saddles that lead to the products, and those were at most 0.5 eV lower.", "As a test of the program alone, VASP made r²SCAN+rVV10 single points on the same structures for 1099 steps of smaller fragments without spin. Its barriers differed from our DFT code's by a mean 0.004 eV (0.6% of their mean size), and by at most 0.03."], "outcome": "The top is a saddle that was converged on DFT's forces, with a negative curvature along its mode. DFT relaxations from its two sides gave the structures before and after it. Those could stop at 0.05 eV/Å, so either may be a shelf and no true minimum.", "top_above_the_reactants_eV": {"rev-vdW-DF2": 1.41, "r²SCAN+rVV10": 1.36, "optB88-vdW": 1.54, "RPBE": 1.69, "range": "0.33 eV, 22% of their mean size (0.18 eV without RPBE)"}, "reaction_energy_eV": {"rev-vdW-DF2": 0.54, "r²SCAN+rVV10": 0.4, "optB88-vdW": 0.65, "RPBE": 0.76, "range": "0.36 eV, 61% of their mean size (0.25 eV without RPBE)", "signs": "agree"}, "rates": {"about": "By transition-state theory, at kT/h over the highest in free energy of the top and the two sides, with no tunnelling, diffusion or count of equivalent paths. Where two fragments meet, a constant is per site, and is to be multiplied by both coverages. The adsorbate's atoms vibrate harmonically on a rigid slab, with imaginary modes and those under 50 cm⁻¹ raised to that, which understates the entropy of what is loosely bound.", "°C": [200, 300, 400], "forward": {"rev-vdW-DF2_zero_point_change_to_the_top_eV": -0.17, "rev-vdW-DF2_prefactor_over_the_top_at_300_°C_per_s": "3.0e+12", "log10_rate_constant_per_s": {"rev-vdW-DF2": [-0.8, 1.5, 3.2], "r²SCAN+rVV10": [-0.3, 2.0, 3.6], "optB88-vdW": [-2.1, 0.5, 2.3], "RPBE": [-3.7, -0.9, 1.2], "range": [3.4, 2.9, 2.4], "range_without_RPBE": [1.8, 1.5, 1.3]}}, "backward": {"rev-vdW-DF2_zero_point_change_to_the_top_eV": 0.01, "rev-vdW-DF2_prefactor_over_the_top_at_300_°C_per_s": "7.5e+12", "log10_rate_constant_per_s": {"rev-vdW-DF2": [3.4, 5.1, 6.3], "r²SCAN+rVV10": [2.4, 4.3, 5.6], "optB88-vdW": [3.3, 5.0, 6.2], "RPBE": [2.9, 4.6, 5.9], "range": [1.0, 0.8, 0.7], "range_without_RPBE": [1.0, 0.8, 0.7]}}}, "in_rev-vdW-DF2": {"apart": {"CH3N(C)CH2CH2N(CH3)CH3*": "C to 2 Al and 2 Ni; N to 1 Al", "CH3N(C)CH2CH2N(CH2)CH3*": "C to 2 Al and 2 Ni; N to 1 Al; C to 1 Ni", "H*": "H to 1 Al and 2 Ni"}, "along_the_path": {"before": {"eV_against_the_top_on_the_structures_mesh": -1.14, "parting_C18–H21_Å": 1.1, "bonded": "C to 2 Al and 2 Ni; N to 1 Al"}, "top": {"eV_against_the_top_on_the_structures_mesh": 0.0, "parting_C18–H21_Å": 1.52, "bonded": "C to 2 Al and 2 Ni; N to 1 Al; C to 1 Ni; H to 1 Ni"}, "after": {"eV_against_the_top_on_the_structures_mesh": -0.52, "parting_C18–H21_Å": 2.32, "bonded": "C to 2 Al and 2 Ni; N to 1 Al; C to 1 Ni; H to 1 Al and 2 Ni"}}, "at_the_top": {"bonds_to_the_slab_Å": {"C1–Ni(s)": [1.93, 1.94], "C1–Al(s)": [2.19, 2.27], "N13–Al(s)": [2.24], "C18–Ni(s)": [2.16], "H21–Ni(s)": [1.58]}, "own_bonds_Å": {"C1–N2": 1.37, "N2–C3": 1.46, "N2–C7": 1.46, "C7–C10": 1.54, "C10–N13": 1.48, "N13–C14": 1.48, "N13–C18": 1.49}, "bader_charge_e": -1.34, "bader_charges_e": {"C1": -0.59, "N2": -1.07, "C3": 0.31, "C7": 0.35, "C10": 0.3, "N13": -1.07, "C14": 0.28, "C18": 0.09}, "work_function_eV": {"clean": 4.89, "with_it": 3.13}, "d_band_centre_of_the_bonded_atoms_when_clean_eV": -1.53, "largest_move_of_a_slab_atom_Å": 0.26, "wavenumbers_cm-1": "1035i 68 85 104 113 138 172 186 221 251 269 280 335 347 389 423 469 492 590 655 681 735 773 810 882 940 996 1007 1049 1066 1082 1098 1118 1143 1187 1226 1235 1252 1277 1345 1351 1385 1399 1410 1412 1424 1432 1437 1444 1458 1593 2869 2881 2889 2894 2930 2941 2946 2982 2994 3014 3039 3051", "structure_Å": "C1 0.00 0.00 1.07; N2 -0.01 -0.13 2.43; C3 -0.17 -1.44 3.06; H4 -0.33 -1.32 4.14; H5 0.73 -2.07 2.90; H6 -1.03 -1.96 2.61; C7 0.27 1.01 3.29; H8 1.32 1.33 3.17; H9 0.13 0.68 4.33; C10 -0.63 2.23 3.01; H11 -0.09 2.92 2.34; H12 -0.81 2.76 3.96; N13 -1.93 1.93 2.35; C14 -2.77 1.04 3.17; H15 -2.31 0.05 3.26; H16 -2.93 1.47 4.18; H17 -3.74 0.92 2.67; C18 -2.63 3.22 2.11; H19 -3.51 3.31 2.77; H20 -1.97 4.07 2.30; H21 -3.54 2.77 0.98; Al(s) 1.56 -1.07 -0.03; Al(s) -1.72 1.23 0.24; Ni(s) -1.00 -1.19 -0.09; Ni(s) 0.76 1.39 -0.04; Ni(s) -2.65 3.62 -0.01"}}, "run_times": ["a search for a fragment's poses with the learned potential PET-MAD (85 atoms): 758 s on 16 vCPUs (Intel Xeon).", "a search for a step's saddles with the learned potential PET-MAD (85 atoms): 1,125 s on 16 vCPUs (Intel Xeon).", "rev-vdW-DF2 search for a saddle and its ends in our DFT code, with the learned potential PET-MAD choosing the steps, 2 runs (85 atoms): 263 to 1,205 s each on 16 vCPUs (AMD EPYC, Intel Xeon).", "rev-vdW-DF2 relaxation of a slab in our DFT code (64 atoms): 23 s on 16 vCPUs (AMD EPYC).", "rev-vdW-DF2 single point on a slab in our DFT code, with a search for lower electronic states, 3 runs (64 to 85 atoms): 12 to 244 s each on 16 vCPUs (AMD EPYC, Intel Xeon).", "r²SCAN+rVV10 single point on a slab in our DFT code, with a search for lower electronic states, 2 runs (64 to 85 atoms): 68 to 148 s each on 16 vCPUs (AMD EPYC, Intel Xeon).", "optB88-vdW single point on a slab in our DFT code, with a search for lower electronic states, 2 runs (64 to 85 atoms): 25 to 54 s each on 16 vCPUs (AMD EPYC).", "RPBE single point on a slab in our DFT code, with a search for lower electronic states, 2 runs (64 to 85 atoms): 17 to 43 s each on 16 vCPUs (AMD EPYC, Intel Xeon).", "searches for saddles and their ends with a learned potential, and not DFT (85 atoms): 14 s on one shared H100.", "rev-vdW-DF2 force constants of an adsorbate by finite differences in our DFT code, 4 runs (85 atoms): 277 to 431 s each on 16 vCPUs (AMD EPYC)."]}